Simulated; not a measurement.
{"formula": "NaAg2Cl5", "space_group": "Cmcm", "property": "refractive index and optical absorption", "method": {"name": "r²SCAN+rVV10 by independent particles, moved to HSE06's gap, without excitons, local fields, phonons or spin–orbit coupling", "program": "dft", "known_error": "We have no test on magnets, and in our tests on 54 other crystals with direct gaps over 1.2 eV, it missed the refractive index measured below the gap by 3% on average."}, "notes": ["The onsets share the error of HSE06's gap. We have no test on such magnets, and in our tests on 44 magnetic insulators of 3d metals HSE06 missed the measured gap by 0.7 eV on average.", "Coordinates of k are in the reciprocal axes of the conventional cell.", "The remaining notes are on the crystal's structure and ground state.", "r²SCAN+rVV10 can choose the wrong magnetic order, or give one to a crystal that really has none."], "caution": "Some of these results are doubtful; see the notes after them.", "structure": {"cell": {"a": 5.865, "b": 11.344, "c": 12.084}, "sites": [["Na", "4c", 0, 0.2615, 0.25], ["Ag", "8f", 0, 0.1533, 0.5563], ["Cl", "4c", 0, 0.769, 0.25], ["Cl", "8f", 0, 0.0521, 0.1245], ["Cl", "8f", 0, 0.343, 0.0375]], "relaxed_in": "r²SCAN+rVV10", "starting_structure": "a calculated one from the Alexandria database"}, "values": {"refractive_index_at_long_wavelengths": 2.88, "electronic_permittivity": 9.68, "refractive_index_at_589_nm": 1.5, "refractive_index_at_589_nm_by_polarisation": {"along a": 1.71, "along b": 2.4, "along c": 0.4}, "birefringence_at_long_wavelengths": 2.774, "birefringence_at_589_nm": 1.995, "abbe_number": null, "onset_of_direct_absorption_at_1_per_μm_eV": 1.44, "onset_above_band_gap_eV": 0.17, "onset_of_direct_absorption_at_10_per_μm_eV": 1.44, "direct_absorption_at_589_nm_per_μm": null, "efficiency_of_an_ideal_solar_cell_0.5_μm_thick_by_direct_absorption_percent": 28.0}, "ground_state": {"method": "r²SCAN+rVV10", "program": "dft", "energy_above_hull_meV_per_atom": 52, "magnetic_order": "antiferromagnetic"}, "notes_on_the_results": {"notes": ["Every transition is moved up by 1.00 eV, which makes the least direct gap 1.44 eV, as in HSE06. The band gap in HSE06 is 1.27 eV, and without phonons nothing is absorbed between the two.", "The transition across r²SCAN+rVV10's least direct gap, at a point near k = (0.5, 0.48, 0.32), is weak: its Kane energy 2|p|²/m is 0.34 eV, as a mean over polarisations (0.00 along a, 0.00 along b and 1.0 along c). No transition at that point up to 3.0 eV higher has a mean Kane energy of 1 eV. But absorption is strong just above that gap, so the transition across the least direct gap doesn't describe the edge.", "Some polarisation reaches 1 per μm at 1.44 eV, and at 1.71 eV all of them do, a spread of 0.27 eV. By axis, it is first reached at 1.71 eV along a, 1.44 eV along b and 1.44 eV along c.", "Up to 8 eV, the mean ε₂, smoothed by 0.1 eV, has peaks of 42 at 1.5 eV, 6.6 at 3.2 eV, 0.89 at 4.6 eV and 2.6 at 8.0 eV.", "Light of 589 nm lies above the direct gap, so the index there is the real part of a complex one, which we haven't tested and which can change fast with the wavelength. The mean index rises by 0.1476 from 656 to 486 nm, for an Abbe number of 3.4, which doesn't count, since the crystal absorbs at or near those wavelengths.", "The mean indices, the absorption, its onsets and the efficiency are from n and k averaged over the three principal polarisations, whose permittivities are the eigenvalues of the complex tensor. The electronic permittivity is the mean of those eigenvalues in the static limit, and so needn't be the mean index squared. At 589 nm the three polarisations have indices of 0.40, 1.71 and 2.40, and coefficients 4πk/λ of 86, 2.0 and 3.5 per μm. Where the polarisations differ much, a real film or powder can be far from their mean, depending on its grains' size and orientation. For the first polarisation, ε₁ is negative, and a flat face would reflect 91% of the light, so the coefficient says how fast light dies away inside the crystal, and not how much of a beam is absorbed. No mean absorption is given at that wavelength, since at least one polarisation both absorbs and has a negative ε₁, with a reflectance of over 90%, so its coefficient is no fair measure of its absorption. Strong transitions at lower photon energies push at least one polarisation's ε₁ near or below zero there. Local fields and those transitions' lifetimes would move and weaken that resonance, so the values at this wavelength are only rough.", "Sunlight (AM1.5G) offers 36.7 mA/cm² above the band gap of 1.27 eV, of which a film 500 nm thick on a mirror, with no reflection at its front, absorbs 31.3 by direct transitions. With only the radiative loss of a perfect absorber with that gap, a film's efficiency would be 28.0%. That is as uncertain as the absorption near the edge.", "The shift exceeds the gap that it corrects, so the strength of the absorption near the edge is uncertain. Where that absorption is strong, the index is uncertain too, even at long wavelengths. In a magnet one shift for all transitions is crude, and those within an ion's own shell, which colour many such crystals, are missing.", "The remaining notes are on the crystal's structure and ground state.", "In r²SCAN+rVV10, a gap as narrow as this crystal's is often half the real one, or less."]}, "run_times": {"this_property": ["HSE06 single point with band energies (16 atoms, 24 k-points, bands at 9 k-points, spin-polarised): 55 s on 16 vCPUs (AMD EPYC).", "r²SCAN+rVV10 single point with independent-particle optics (16 atoms, 144 k-points, 156 bands, k·p interpolation between the k-points, spin-polarised): 1.7 min on 16 vCPUs (Intel Xeon).", "r²SCAN+rVV10 single point with independent-particle optics (16 atoms, 144 k-points, 1 k-point for the optics, 21 empty bands, spin-polarised): 1.9 min on 16 vCPUs (Intel Xeon).", "Together these used 71 vCPU-minutes."]}}